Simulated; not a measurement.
{"series": "A molecule breaks one of a surface atom's bonds (the etchant: HCl; the surface: amorphous SiO₂ with 4.1 OH per nm²; the site: 1; the bond: to OH; the atom's end groups: (OH); the atom's bonds to the solid: 3)", "what_changes": "the proton's relay", "about": "These values are gathered from the members' own records, and the series may have further members that aren't given here. A pair of members is compared in the methods that have both. The methods disagree on it if two put it in opposite orders, each by more than any stated margin, and it's otherwise too close to tell if one is within that margin. Signs are counted likewise. A percentage is null where the mean size is within the margin. Agreement between methods doesn't show that they're right.", "quantities": [{"quantity": "the barrier from the lowest earlier minimum on the surface to the saddle, in eV", "methods_and_checks": ["Plane-wave PAW DFT on slabs in the DFT code, with no zero-point terms. A learned potential proposed the structures, r²SCAN+rVV10 converged them, and any other method is a single point on those. Where 17 saddles from the same search were set against experiments, mostly for small molecules on silicon and metals, r²SCAN+rVV10's energy from the gas was off by 0.38 eV on average (70% of their mean size), and too low in 16. Against seven measured activation energies of eliminations from silanes, halodisilanes and germanes in the gas, r²SCAN+rVV10 with zero-point terms was off by 0.18 eV on average (8%), and missed our mark on the changes between like reactions (0.28 eV off, or about 100% of their mean size). On those molecules ωB97M-V (7%) and CCSD(T) (5%) met our marks. The highest step of one atom's removal didn't predict the measured activation energies of eight whole etches of Si and SiO₂, and missed our mark. Three of those, all by halogens or their atoms, had a stage for which no path to a stable product was found, and the other five were off by 0.8 eV on average (about 80%). RPBE has no dispersion term, so can put a state that dispersion binds, as it does a large adsorbed molecule, far too high. The methods' agreement is therefore also counted without it. A value “on a cluster” is a hybrid's on the slab, corrected to the named method on a cluster that is cut from it, and so isn't independent of that hybrid's."], "members": [{"member": "H₂O", "note": "Its own record lists a doubt. Its path starts with one bond already parted, for which no saddle was located. In its adsorbed complex a proton is shared or has passed to a base.", "r²SCAN+rVV10": 1.11, "CCSD(T) on a cluster": 1.17, "HSE06-D3(BJ)": 1.18, "rev-vdW-DF2": 1.11, "RPBE": 1.18, "ωB97M-V": 1.09}, {"member": "none", "note": "Its own record lists a doubt.", "r²SCAN+rVV10": 1.08, "CCSD(T) on a cluster": 1.2, "HSE06-D3(BJ)": 1.08, "rev-vdW-DF2": 1.05, "RPBE": 1.17, "ωB97M-V": 1.08}], "agreement": {"margin": 0.03, "all methods but CCSD(T) on a cluster and RPBE": {"on_each_member's_sign": {"agree": 2, "disagree": 0}, "on_each_pair's_order": {"agree": 0, "disagree": 0, "too_close_to_tell": 1}}, "all methods": {"on_each_member's_sign": {"agree": 2, "disagree": 0}, "on_each_pair's_order": {"agree": 0, "disagree": 0, "too_close_to_tell": 1}}, "HSE06-D3(BJ) against r²SCAN+rVV10": {"on_each_member's_sign": {"agree": 2, "disagree": 0}, "on_each_pair's_order": {"agree": 0, "disagree": 0, "too_close_to_tell": 1}, "mean_difference": 0.035, "mean_absolute_difference_as_percent_of_the_mean_size": 3.2, "mean_absolute_difference_in_changes_between_members_as_percent_of_their_mean_size": 233.3}, "rev-vdW-DF2 against r²SCAN+rVV10": {"on_each_member's_sign": {"agree": 2, "disagree": 0}, "on_each_pair's_order": {"agree": 0, "disagree": 0, "too_close_to_tell": 1}, "mean_difference": -0.015, "mean_absolute_difference_as_percent_of_the_mean_size": 1.4, "mean_absolute_difference_in_changes_between_members_as_percent_of_their_mean_size": 100.0}, "ωB97M-V against r²SCAN+rVV10": {"on_each_member's_sign": {"agree": 2, "disagree": 0}, "on_each_pair's_order": {"agree": 0, "disagree": 0, "too_close_to_tell": 1}, "mean_difference": -0.01, "mean_absolute_difference_as_percent_of_the_mean_size": 0.9, "mean_absolute_difference_in_changes_between_members_as_percent_of_their_mean_size": 66.7}, "CCSD(T) on a cluster against r²SCAN+rVV10": {"on_each_member's_sign": {"agree": 2, "disagree": 0}, "on_each_pair's_order": {"agree": 0, "disagree": 0, "too_close_to_tell": 1}, "mean_difference": 0.09, "mean_absolute_difference_as_percent_of_the_mean_size": 8.2, "mean_absolute_difference_in_changes_between_members_as_percent_of_their_mean_size": 200.0}, "RPBE against r²SCAN+rVV10": {"on_each_member's_sign": {"agree": 2, "disagree": 0}, "on_each_pair's_order": {"agree": 0, "disagree": 0, "too_close_to_tell": 1}, "mean_difference": 0.08, "mean_absolute_difference_as_percent_of_the_mean_size": 7.3, "mean_absolute_difference_in_changes_between_members_as_percent_of_their_mean_size": 66.7}}}, {"quantity": "the largest rise on the whole way from the reactants to the products, any desorption included, in eV", "methods_and_checks": ["Plane-wave PAW DFT on slabs in the DFT code, with no zero-point terms. A learned potential proposed the structures, r²SCAN+rVV10 converged them, and any other method is a single point on those. Where 17 saddles from the same search were set against experiments, mostly for small molecules on silicon and metals, r²SCAN+rVV10's energy from the gas was off by 0.38 eV on average (70% of their mean size), and too low in 16. Against seven measured activation energies of eliminations from silanes, halodisilanes and germanes in the gas, r²SCAN+rVV10 with zero-point terms was off by 0.18 eV on average (8%), and missed our mark on the changes between like reactions (0.28 eV off, or about 100% of their mean size). On those molecules ωB97M-V (7%) and CCSD(T) (5%) met our marks. The highest step of one atom's removal didn't predict the measured activation energies of eight whole etches of Si and SiO₂, and missed our mark. Three of those, all by halogens or their atoms, had a stage for which no path to a stable product was found, and the other five were off by 0.8 eV on average (about 80%). RPBE has no dispersion term, so can put a state that dispersion binds, as it does a large adsorbed molecule, far too high. The methods' agreement is therefore also counted without it. A value “on a cluster” is a hybrid's on the slab, corrected to the named method on a cluster that is cut from it, and so isn't independent of that hybrid's."], "members": [{"member": "H₂O", "note": "Its own record lists a doubt. Its path starts with one bond already parted, for which no saddle was located. In its adsorbed complex a proton is shared or has passed to a base. It includes the relay's own desorption.", "r²SCAN+rVV10": 1.7, "CCSD(T) on a cluster": 1.4, "HSE06-D3(BJ)": 1.63, "rev-vdW-DF2": 1.64, "RPBE": 1.18, "ωB97M-V": 1.45}, {"member": "none", "note": "Its own record lists a doubt.", "r²SCAN+rVV10": 1.08, "CCSD(T) on a cluster": 1.2, "HSE06-D3(BJ)": 1.08, "rev-vdW-DF2": 1.05, "RPBE": 1.17, "ωB97M-V": 1.08}], "agreement": {"margin": 0.03, "all methods but CCSD(T) on a cluster and RPBE": {"on_each_member's_sign": {"agree": 2, "disagree": 0}, "on_each_pair's_order": {"agree": 1, "disagree": 0}}, "all methods": {"on_each_member's_sign": {"agree": 2, "disagree": 0}, "on_each_pair's_order": {"agree": 0, "disagree": 0, "too_close_to_tell": 1}}, "HSE06-D3(BJ) against r²SCAN+rVV10": {"on_each_member's_sign": {"agree": 2, "disagree": 0}, "on_each_pair's_order": {"agree": 1, "disagree": 0}, "mean_difference": -0.035, "mean_absolute_difference_as_percent_of_the_mean_size": 2.5, "mean_absolute_difference_in_changes_between_members_as_percent_of_their_mean_size": 11.3}, "rev-vdW-DF2 against r²SCAN+rVV10": {"on_each_member's_sign": {"agree": 2, "disagree": 0}, "on_each_pair's_order": {"agree": 1, "disagree": 0}, "mean_difference": -0.045, "mean_absolute_difference_as_percent_of_the_mean_size": 3.2, "mean_absolute_difference_in_changes_between_members_as_percent_of_their_mean_size": 4.8}, "ωB97M-V against r²SCAN+rVV10": {"on_each_member's_sign": {"agree": 2, "disagree": 0}, "on_each_pair's_order": {"agree": 1, "disagree": 0}, "mean_difference": -0.125, "mean_absolute_difference_as_percent_of_the_mean_size": 9.0, "mean_absolute_difference_in_changes_between_members_as_percent_of_their_mean_size": 40.3}, "CCSD(T) on a cluster against r²SCAN+rVV10": {"on_each_member's_sign": {"agree": 2, "disagree": 0}, "on_each_pair's_order": {"agree": 1, "disagree": 0}, "mean_difference": -0.09, "mean_absolute_difference_as_percent_of_the_mean_size": 15.1, "mean_absolute_difference_in_changes_between_members_as_percent_of_their_mean_size": 67.7}, "RPBE against r²SCAN+rVV10": {"on_each_member's_sign": {"agree": 2, "disagree": 0}, "on_each_pair's_order": {"agree": 0, "disagree": 0, "too_close_to_tell": 1}, "mean_difference": -0.215, "mean_absolute_difference_as_percent_of_the_mean_size": 21.9, "mean_absolute_difference_in_changes_between_members_as_percent_of_their_mean_size": 98.4}}}, {"quantity": "the saddle's energy from the gas, in eV", "methods_and_checks": ["Plane-wave PAW DFT on slabs in the DFT code, with no zero-point terms. A learned potential proposed the structures, r²SCAN+rVV10 converged them, and any other method is a single point on those. Where 17 saddles from the same search were set against experiments, mostly for small molecules on silicon and metals, r²SCAN+rVV10's energy from the gas was off by 0.38 eV on average (70% of their mean size), and too low in 16. Against seven measured activation energies of eliminations from silanes, halodisilanes and germanes in the gas, r²SCAN+rVV10 with zero-point terms was off by 0.18 eV on average (8%), and missed our mark on the changes between like reactions (0.28 eV off, or about 100% of their mean size). On those molecules ωB97M-V (7%) and CCSD(T) (5%) met our marks. The highest step of one atom's removal didn't predict the measured activation energies of eight whole etches of Si and SiO₂, and missed our mark. Three of those, all by halogens or their atoms, had a stage for which no path to a stable product was found, and the other five were off by 0.8 eV on average (about 80%). RPBE has no dispersion term, so can put a state that dispersion binds, as it does a large adsorbed molecule, far too high. The methods' agreement is therefore also counted without it. A value “on a cluster” is a hybrid's on the slab, corrected to the named method on a cluster that is cut from it, and so isn't independent of that hybrid's."], "members": [{"member": "H₂O", "note": "Its own record lists a doubt. Its path starts with one bond already parted, for which no saddle was located. In its adsorbed complex a proton is shared or has passed to a base.", "r²SCAN+rVV10": -0.09, "CCSD(T) on a cluster": 0.25, "HSE06-D3(BJ)": 0.01, "rev-vdW-DF2": -0.02, "RPBE": 0.67, "ωB97M-V": 0.08}, {"member": "none", "note": "Its own record lists a doubt.", "r²SCAN+rVV10": 0.56, "CCSD(T) on a cluster": 0.82, "HSE06-D3(BJ)": 0.59, "rev-vdW-DF2": 0.58, "RPBE": 1.0, "ωB97M-V": 0.67}], "agreement": {"margin": 0.03, "all methods but CCSD(T) on a cluster and RPBE": {"on_each_member's_sign": {"agree": 1, "disagree": 1}, "on_each_pair's_order": {"agree": 1, "disagree": 0}}, "all methods": {"on_each_member's_sign": {"agree": 1, "disagree": 1}, "on_each_pair's_order": {"agree": 1, "disagree": 0}}, "HSE06-D3(BJ) against r²SCAN+rVV10": {"on_each_member's_sign": {"agree": 1, "disagree": 0, "too_close_to_tell": 1}, "on_each_pair's_order": {"agree": 1, "disagree": 0}, "mean_difference": 0.065, "mean_absolute_difference_as_percent_of_the_mean_size": 20.0, "mean_absolute_difference_in_changes_between_members_as_percent_of_their_mean_size": 10.8}, "rev-vdW-DF2 against r²SCAN+rVV10": {"on_each_member's_sign": {"agree": 1, "disagree": 0, "too_close_to_tell": 1}, "on_each_pair's_order": {"agree": 1, "disagree": 0}, "mean_difference": 0.045, "mean_absolute_difference_as_percent_of_the_mean_size": 13.8, "mean_absolute_difference_in_changes_between_members_as_percent_of_their_mean_size": 7.7}, "ωB97M-V against r²SCAN+rVV10": {"on_each_member's_sign": {"agree": 1, "disagree": 1}, "on_each_pair's_order": {"agree": 1, "disagree": 0}, "mean_difference": 0.14, "mean_absolute_difference_as_percent_of_the_mean_size": 43.1, "mean_absolute_difference_in_changes_between_members_as_percent_of_their_mean_size": 9.2}, "CCSD(T) on a cluster against r²SCAN+rVV10": {"on_each_member's_sign": {"agree": 1, "disagree": 1}, "on_each_pair's_order": {"agree": 1, "disagree": 0}, "mean_difference": 0.3, "mean_absolute_difference_as_percent_of_the_mean_size": 92.3, "mean_absolute_difference_in_changes_between_members_as_percent_of_their_mean_size": 12.3}, "RPBE against r²SCAN+rVV10": {"on_each_member's_sign": {"agree": 1, "disagree": 1}, "on_each_pair's_order": {"agree": 1, "disagree": 0}, "mean_difference": 0.6, "mean_absolute_difference_as_percent_of_the_mean_size": 184.6, "mean_absolute_difference_in_changes_between_members_as_percent_of_their_mean_size": 49.2}}}, {"quantity": "the adsorption energy, in eV", "methods_and_checks": ["Plane-wave PAW DFT on slabs in the DFT code, with no zero-point terms. A learned potential proposed the structures, r²SCAN+rVV10 converged them, and any other method is a single point on those. Where 17 saddles from the same search were set against experiments, mostly for small molecules on silicon and metals, r²SCAN+rVV10's energy from the gas was off by 0.38 eV on average (70% of their mean size), and too low in 16. Against seven measured activation energies of eliminations from silanes, halodisilanes and germanes in the gas, r²SCAN+rVV10 with zero-point terms was off by 0.18 eV on average (8%), and missed our mark on the changes between like reactions (0.28 eV off, or about 100% of their mean size). On those molecules ωB97M-V (7%) and CCSD(T) (5%) met our marks. The highest step of one atom's removal didn't predict the measured activation energies of eight whole etches of Si and SiO₂, and missed our mark. Three of those, all by halogens or their atoms, had a stage for which no path to a stable product was found, and the other five were off by 0.8 eV on average (about 80%). RPBE has no dispersion term, so can put a state that dispersion binds, as it does a large adsorbed molecule, far too high. The methods' agreement is therefore also counted without it. A value “on a cluster” is a hybrid's on the slab, corrected to the named method on a cluster that is cut from it, and so isn't independent of that hybrid's."], "members": [{"member": "H₂O", "note": "Its own record lists a doubt. Its path starts with one bond already parted, for which no saddle was located. In its adsorbed complex a proton is shared or has passed to a base.", "r²SCAN+rVV10": -1.2, "CCSD(T) on a cluster": -0.92, "HSE06-D3(BJ)": -1.16, "rev-vdW-DF2": -1.13, "RPBE": -0.52, "ωB97M-V": -1.01}, {"member": "none", "note": "Its own record lists a doubt.", "r²SCAN+rVV10": -0.52, "CCSD(T) on a cluster": -0.39, "HSE06-D3(BJ)": -0.49, "rev-vdW-DF2": -0.47, "RPBE": -0.16, "ωB97M-V": -0.4}], "agreement": {"margin": 0.03, "all methods but CCSD(T) on a cluster and RPBE": {"on_each_member's_sign": {"agree": 2, "disagree": 0}, "on_each_pair's_order": {"agree": 1, "disagree": 0}}, "all methods": {"on_each_member's_sign": {"agree": 2, "disagree": 0}, "on_each_pair's_order": {"agree": 1, "disagree": 0}}, "HSE06-D3(BJ) against r²SCAN+rVV10": {"on_each_member's_sign": {"agree": 2, "disagree": 0}, "on_each_pair's_order": {"agree": 1, "disagree": 0}, "mean_difference": 0.035, "mean_absolute_difference_as_percent_of_the_mean_size": 4.1, "mean_absolute_difference_in_changes_between_members_as_percent_of_their_mean_size": 1.5}, "rev-vdW-DF2 against r²SCAN+rVV10": {"on_each_member's_sign": {"agree": 2, "disagree": 0}, "on_each_pair's_order": {"agree": 1, "disagree": 0}, "mean_difference": 0.06, "mean_absolute_difference_as_percent_of_the_mean_size": 7.0, "mean_absolute_difference_in_changes_between_members_as_percent_of_their_mean_size": 2.9}, "ωB97M-V against r²SCAN+rVV10": {"on_each_member's_sign": {"agree": 2, "disagree": 0}, "on_each_pair's_order": {"agree": 1, "disagree": 0}, "mean_difference": 0.155, "mean_absolute_difference_as_percent_of_the_mean_size": 18.0, "mean_absolute_difference_in_changes_between_members_as_percent_of_their_mean_size": 10.3}, "CCSD(T) on a cluster against r²SCAN+rVV10": {"on_each_member's_sign": {"agree": 2, "disagree": 0}, "on_each_pair's_order": {"agree": 1, "disagree": 0}, "mean_difference": 0.205, "mean_absolute_difference_as_percent_of_the_mean_size": 23.8, "mean_absolute_difference_in_changes_between_members_as_percent_of_their_mean_size": 22.1}, "RPBE against r²SCAN+rVV10": {"on_each_member's_sign": {"agree": 2, "disagree": 0}, "on_each_pair's_order": {"agree": 1, "disagree": 0}, "mean_difference": 0.52, "mean_absolute_difference_as_percent_of_the_mean_size": 60.5, "mean_absolute_difference_in_changes_between_members_as_percent_of_their_mean_size": 47.1}}}, {"quantity": "the reaction energy, in eV", "methods_and_checks": ["Plane-wave PAW DFT on slabs in the DFT code, with no zero-point terms. A learned potential proposed the structures, r²SCAN+rVV10 converged them, and any other method is a single point on those. Where 17 saddles from the same search were set against experiments, mostly for small molecules on silicon and metals, r²SCAN+rVV10's energy from the gas was off by 0.38 eV on average (70% of their mean size), and too low in 16. Against seven measured activation energies of eliminations from silanes, halodisilanes and germanes in the gas, r²SCAN+rVV10 with zero-point terms was off by 0.18 eV on average (8%), and missed our mark on the changes between like reactions (0.28 eV off, or about 100% of their mean size). On those molecules ωB97M-V (7%) and CCSD(T) (5%) met our marks. The highest step of one atom's removal didn't predict the measured activation energies of eight whole etches of Si and SiO₂, and missed our mark. Three of those, all by halogens or their atoms, had a stage for which no path to a stable product was found, and the other five were off by 0.8 eV on average (about 80%). RPBE has no dispersion term, so can put a state that dispersion binds, as it does a large adsorbed molecule, far too high. The methods' agreement is therefore also counted without it. A value “on a cluster” is a hybrid's on the slab, corrected to the named method on a cluster that is cut from it, and so isn't independent of that hybrid's. A relay comes back unchanged, so it can't change this energy. Any differences here only show which forms of the surface and the product each case's search found."], "members": [{"member": "H₂O", "note": "Its own record lists a doubt. In its adsorbed complex a proton is shared or has passed to a base. It's to the lowest product found. The path's own is +0.50 eV in r²SCAN+rVV10.", "r²SCAN+rVV10": 0.41, "CCSD(T) on a cluster": 0.43, "HSE06-D3(BJ)": 0.34, "rev-vdW-DF2": 0.39, "RPBE": 0.35, "ωB97M-V": 0.4}, {"member": "none", "note": "Its own record lists a doubt. It's to the lowest product found. The path's own is +0.50 eV in r²SCAN+rVV10. r²SCAN+rVV10 chose that product, and in RPBE the record's other one is lower.", "r²SCAN+rVV10": 0.44, "CCSD(T) on a cluster": 0.44, "HSE06-D3(BJ)": 0.43, "rev-vdW-DF2": 0.47, "RPBE": 0.54, "ωB97M-V": 0.41}], "agreement": {"margin": 0.03, "all methods but CCSD(T) on a cluster and RPBE": {"on_each_member's_sign": {"agree": 2, "disagree": 0}, "on_each_pair's_order": {"agree": 0, "disagree": 0, "too_close_to_tell": 1}}, "all methods": {"on_each_member's_sign": {"agree": 2, "disagree": 0}, "on_each_pair's_order": {"agree": 0, "disagree": 0, "too_close_to_tell": 1}}, "HSE06-D3(BJ) against r²SCAN+rVV10": {"on_each_member's_sign": {"agree": 2, "disagree": 0}, "on_each_pair's_order": {"agree": 0, "disagree": 0, "too_close_to_tell": 1}, "mean_difference": -0.04, "mean_absolute_difference_as_percent_of_the_mean_size": 9.4, "mean_absolute_difference_in_changes_between_members_as_percent_of_their_mean_size": 200.0}, "rev-vdW-DF2 against r²SCAN+rVV10": {"on_each_member's_sign": {"agree": 2, "disagree": 0}, "on_each_pair's_order": {"agree": 0, "disagree": 0, "too_close_to_tell": 1}, "mean_difference": 0.005, "mean_absolute_difference_as_percent_of_the_mean_size": 5.9, "mean_absolute_difference_in_changes_between_members_as_percent_of_their_mean_size": 166.7}, "ωB97M-V against r²SCAN+rVV10": {"on_each_member's_sign": {"agree": 2, "disagree": 0}, "on_each_pair's_order": {"agree": 0, "disagree": 0, "too_close_to_tell": 1}, "mean_difference": -0.02, "mean_absolute_difference_as_percent_of_the_mean_size": 4.7, "mean_absolute_difference_in_changes_between_members_as_percent_of_their_mean_size": 66.7}, "CCSD(T) on a cluster against r²SCAN+rVV10": {"on_each_member's_sign": {"agree": 2, "disagree": 0}, "on_each_pair's_order": {"agree": 0, "disagree": 0, "too_close_to_tell": 1}, "mean_difference": 0.01, "mean_absolute_difference_as_percent_of_the_mean_size": 2.4, "mean_absolute_difference_in_changes_between_members_as_percent_of_their_mean_size": 66.7}, "RPBE against r²SCAN+rVV10": {"on_each_member's_sign": {"agree": 2, "disagree": 0}, "on_each_pair's_order": {"agree": 0, "disagree": 0, "too_close_to_tell": 1}, "mean_difference": 0.02, "mean_absolute_difference_as_percent_of_the_mean_size": 18.8, "mean_absolute_difference_in_changes_between_members_as_percent_of_their_mean_size": 533.3}}}]}